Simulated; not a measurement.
{"formula": "Tb2Te4O11", "space_group": "C2/c", "property": "lattice thermal conductivity", "of": {"temperature_K": 300}, "method": {"name": "the phonons' Boltzmann equation with three-phonon, four-phonon and isotope scattering, and wave-like tunnelling between branches, on forces from r²SCAN", "program": "Our DFT code, phono3py 4.13 and FourPhonon 1.3, with our own scripts for the force constants", "known_error": "In our test of r²SCAN near 300 K on 44 crystals that are bonded in three dimensions, it lay typically 13% above single crystals' measured values and 50% above polycrystals', and one in ten was off by a factor of 2."}, "notes": ["The conductivity is a mean over directions, for the perfect lattice as it is at 0 K, whether or not that survives to this temperature.", "The force constants were fitted to the forces in 70 randomly displaced supercells, with Born charges found by perturbation theory in our DFT code with r²SCAN.", "The strongest bonds set the cubic forces' share, which says little of a loosely held atom.", "The carriers' medians are weighted by the heat that each mode carries, and that of the free path needn't be the product of the other two. These medians follow whichever modes still carry the heat, so more scattering can raise them.", "The carriers' speed along a direction is only its part that way, and the figures that name no direction are of the mean.", "Branches are counted from the lowest at each wavevector.", "The phonons' mesh has 162 wavevectors, and a listed mode's share of the heat is that of all its equivalent wavevectors together. The modes nearest Γ also stand for the longer waves that the mesh misses, so their shares, and those of the lowest frequencies, depend on the mesh.", "Tunnelling between branches is in the conductivity, and is left out of the shares of the heat and of the medians.", "The 4f levels of Tb, which scatter phonons and hold heat in a real crystal, are left out.", "An element's sites are numbered in the order in which the structure lists them.", "Wavevectors q are in the reciprocal axes of the conventional cell.", "Our tests of these vibrations against measurement had no crystal with a partly filled 4f shell in the core.", "The values leave out spin–orbit coupling.", "The remaining notes are on the crystal's structure and ground state.", "Tb is calculated as trivalent, with its 4f electrons held in the core, so their moment and levels are left out. Its PAW file is pslibrary's, regenerated with an added f projector that was set by agreement with VASP.", "Tb's filled 4f level can really lie above the anions' bands, and narrow the gap greatly.", "The gap in r²SCAN is usually too narrow, unless a real 4f level lies inside it.", "The ground state's values with spin–orbit coupling are our DFT code's without it, plus the changes that VASP finds in r²SCAN, since our DFT code can't add it with our PAW files that hold 4f electrons in the core."], "values": {"conductivity_W_per_m_K": 2.5, "conductivity_by_axis_W_per_m_K": {"a": 3.1, "b": 2.5, "c": 2.3}, "principal_conductivities_W_per_m_K": [1.3, 2.5, 3.5], "isotopically_pure_conductivity_W_per_m_K": 2.5, "conductivity_in_100_nm_grains_W_per_m_K": 1.8, "conductivity_by_axis_within_one_100_nm_grain_W_per_m_K": {"a": 2.4, "b": 1.8, "c": 1.6}, "frequency_below_which_heat_is_carried_in_100_nm_grains_cm-1": {"50%": 49, "90%": 187}, "percent_of_heat_by_the_lowest_three_branches_in_100_nm_grains": 44, "lattice_thermal_diffusivity_mm2_per_s": 1.1, "isochoric_heat_capacity_MJ_per_m3_K": 2.24, "heat_carriers": {"median_free_path_nm": 31, "median_speed_km_per_s": 2.3, "median_lifetime_ps": 13, "percent_of_heat_capacity_that_carries_half_the_heat": 0.47}, "heat_carriers_along_the_best_direction": {"median_speed_km_per_s": 2.0, "median_lifetime_ps": 12, "percent_of_heat_capacity_that_carries_half_the_heat": 0.31}, "heat_carriers_along_the_worst_direction": {"median_speed_km_per_s": 1.5, "median_lifetime_ps": 13, "percent_of_heat_capacity_that_carries_half_the_heat": 0.26}, "frequency_below_which_heat_is_carried_cm-1": {"50%": 40, "90%": 139}, "percent_of_heat_by_frequency_cm-1": {"0 to 50": 65, "50 to 100": 21, "100 to 150": 5, "150 to 200": 3, "200 to 250": 2, "250 to 300": 1, "over 300": 4}, "percent_of_heat_by_branch": {"1": 16, "2": 19, "3": 19, "4": 9, "5": 13, "6": 5, "7 to 102": 19}, "modes_that_carry_the_most_heat": [{"branch": 3, "at": "q = (0, 0, 1/3)", "equivalent_wavevectors": 2, "frequency_cm-1": 25, "speed_km_per_s": 4.2, "lifetime_ps": 44, "percent_of_heat": 6.7}, {"branch": 3, "at": "q = (0, 1/9, 0)", "equivalent_wavevectors": 2, "frequency_cm-1": 30, "speed_km_per_s": 4.0, "lifetime_ps": 41, "percent_of_heat": 5.5}, {"branch": 5, "at": "q = (0, 1/9, 1/3)", "equivalent_wavevectors": 4, "frequency_cm-1": 40, "speed_km_per_s": 3.7, "lifetime_ps": 22, "percent_of_heat": 4.5}, {"branch": 2, "at": "q = (0, 1/9, 0)", "equivalent_wavevectors": 2, "frequency_cm-1": 20, "speed_km_per_s": 2.7, "lifetime_ps": 52, "percent_of_heat": 3.1}, {"branch": 2, "at": "q = (1/3, 0, −1/3)", "equivalent_wavevectors": 2, "frequency_cm-1": 30, "speed_km_per_s": 2.9, "lifetime_ps": 29, "percent_of_heat": 2.6}, {"branch": 2, "at": "q = (0, 0, 1/3)", "equivalent_wavevectors": 2, "frequency_cm-1": 18, "speed_km_per_s": 2.5, "lifetime_ps": 46, "percent_of_heat": 2.5}, {"branch": 1, "at": "q = (1/3, 0, −1/3)", "equivalent_wavevectors": 2, "frequency_cm-1": 24, "speed_km_per_s": 2.5, "lifetime_ps": 36, "percent_of_heat": 2.3}, {"branch": 4, "at": "q = (1/3, 0, 0)", "equivalent_wavevectors": 2, "frequency_cm-1": 42, "speed_km_per_s": 4.3, "lifetime_ps": 12, "percent_of_heat": 2.3}], "heat_capacity_weighted_anharmonic_linewidth_percent_of_frequency": 2.4, "cubic_forces_at_classical_thermal_displacements_percent_of_harmonic": 15, "four_phonon_percent_of_heat_carrying_phonons_scattering": 9, "tunnelling_percent_of_conductivity": 17}, "structure": {"cell": {"a": 12.424, "b": 5.141, "c": 16.164, "beta": 105.66}, "sites": [["Tb", "8f", 0.1183, 0.2478, 0.0365], ["Te", "8f", 0.1208, 0.2213, 0.6987], ["Te", "8f", 0.1291, 0.2192, 0.3743], ["O", "4e", 0, 0.6516, 0.25], ["O", "8f", 0.0239, 0.0836, 0.5961], ["O", "8f", 0.0707, 0.3884, 0.4551], ["O", "8f", 0.1466, 0.4447, 0.1676], ["O", "8f", 0.2079, 0.0444, 0.9461], ["O", "8f", 0.2468, 0.0642, 0.6261]], "relaxed_in": "r²SCAN", "starting_structure": "a measured one from the Crystallography Open Database"}, "ground_state": {"method": "r²SCAN", "program": "our DFT code", "energy_above_hull_meV_per_atom": 0, "magnetic_order_without_4f_moments": "none"}, "notes_on_the_results": {"notes": ["The direction of the lowest principal value lies 25° from the normal to a and b.", "The conductivity would be 9% higher without four-phonon scattering, and unchanged in the relaxation-time approximation.", "Our own correction for the longest sound waves, which phono3py's mesh samples poorly, gives 16% of the conductivity.", "The grains' walls are taken to scatter every phonon. The conductivity in grains includes 0.42 W/(m K) of tunnelling, which was calculated again with the walls' scattering added to the modes' widths. The values by axis within one grain include tunnelling.", "Tunnelling isn't calculated again for the mean values without four-phonon scattering and with one isotope of each element, but is held at 0.42 W/(m K).", "By the fitted force constants, the lowest optical mode at Γ is 40 cm⁻¹, moving the atoms mostly along b, with 42% of its kinetic energy on Te (25% on Te2 and 17% on Te1), 38% on Tb and 20% on O; and the lowest mode of the waves that double the cell, at q = (0, 0, 1/2), is 25 cm⁻¹, with 50% of its kinetic energy on Te (27% on Te2 and 23% on Te1), 33% on Tb and 17% on O. Under 40 cm⁻¹ the fit can be off by tens of cm⁻¹, and can hide a weak instability. A mode can be low because its atoms are heavy, so these shares needn't show which atom is held most loosely.", "A separate calculation of its harmonic spectrum, by frozen waves, found no imaginary mode at its own wavevectors."]}, "run_times": {"this_property": ["Drawing of randomly displaced supercells: 3 s on 4 vCPUs (AMD EPYC).", "Our DFT code, r²SCAN single point, 74 runs: from 10 s (102 atoms, 3 k-points) to 69 s (170 atoms, 4 k-points) on 16 vCPUs, summing to 32 min.", "Our DFT code, r²SCAN DFPT permittivity and Born charges with their ground state (34 atoms, 25 k-points, 192-point k-mesh for the field's response in a reduced basis): 18 min on 16 vCPUs (Intel Xeon).", "phono3py and FourPhonon, phonon Boltzmann transport with three-phonon scattering and randomly sampled four-phonon processes, after a fit of force constants to given forces (34 atoms, 162 three-phonon q-points): 11 min on 16 vCPUs (Intel Xeon).", "Together these used 17 vCPU-hours."]}}